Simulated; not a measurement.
{"formula": "Cs2BaBe2F8", "space_group": "R-3m", "property": "spin–orbit splittings at the band edges", "method": {"name": "r²SCAN with spin–orbit coupling", "program": "dft", "known_error": "In our tests on 11 semiconductors with no atom heavier than tellurium, r²SCAN's split-off energies were typically 5% under the measured ones (in Carrier and Wei, arXiv:cond-mat/0403409), while its gaps are usually too narrow, and its spin splittings have had only one test against measurement (Sakano et al., arXiv:1205.3005)."}, "notes": ["The bands, and so the gap, were made self-consistent with spin–orbit coupling, with no atom moved.", "The crystal has an inversion, which with time reversal keeps every level twofold, so no band's spins are split.", "Coordinates of k are in the reciprocal axes of the conventional cell.", "The remaining notes are on the crystal's structure and ground state.", "The gap of a halide in r²SCAN is typically 25 to 35% too narrow, by our tests."], "values": {"r²SCAN_gap_without_the_coupling_eV": 8.18, "r²SCAN_gap_with_the_coupling_eV": 8.17, "valence_top_at": "zone-boundary point k = (0, 0, 1.5)", "conduction_bottom_at": "Γ", "valence_spin_splitting_meV": 0, "valence_spin_splitting_coefficient_α_eV_Å": 0, "conduction_spin_splitting_meV": 0, "conduction_spin_splitting_coefficient_α_eV_Å": 0}, "structure": {"cell": {"a": 5.693, "c": 23.122}, "sites": [["Cs", "6c", 0, 0, 0.2046], ["Ba", "3a", 0, 0, 0], ["Be", "6c", 0, 0, 0.397], ["F", "6c", 0, 0, 0.3305], ["F", "18h", 0.1494, 0.8506, 0.5805]], "relaxed_in": "r²SCAN", "starting_structure": "a calculated one, made by putting other elements into a structure from the Materials Project or the Crystallography Open Database and relaxing it with the learned potential PET-OMat"}, "ground_state": {"method": "r²SCAN", "program": "dft", "energy_above_hull_meV_per_atom": 22, "magnetic_order": "none"}, "notes_on_the_results": {"notes": ["Without the coupling, neither edge is a threefold level that lies clear of the other bands, so no split-off energy is given."]}, "run_times": {"this_property": ["r²SCAN+SOC single point with band energies (13 atoms, 49 k-points, with a search for the band edges over many further k-points): 9 s on 16 vCPUs (Intel Xeon)."]}}